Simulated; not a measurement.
{"material": "amorphous SiO₂/largely crystalline HfO₂ with an oxide layer of 75% Ho and 25% Gd", "family": "dipole layers between amorphous silica and largely crystalline hafnia", "design": {"dopant": "Ho", "codopant": "Gd", "share": 25}, "added_cations_1e14_per_cm2": {"Gd": 1.81, "Ho": 5.44}, "method": "Learned potentials made this structure. NEP89 quenched the two films, and PET-MAD relaxed them, and then, with every mass set to 25 u, melted the middle of the stack at 5000 K, held it at 3200 K for 4.5 ps, cooled it to 1400 K in 9 ps and then to 100 K, and relaxed it. r²SCAN in VASP at 420 eV (PAW, Γ point, dipole correction) then relaxed it for up to 12 steps, towards 0.12 eV/Å. Atoms tagged 0 stayed where the potentials put them, and those tagged 2 moved as one body. A threshold shift is the vacuum step of a blank, which is the same stack with a layer of HfO₂, less this stack's. The learned potential is poor for open 4f shells, so it melted Y in place of Gd, and only the DFT relaxation tells the two apart. There Gd is trivalent, with its 4f electrons held in the core, so their levels are left out of the gap. The learned potential is poor for open 4f shells, so it melted Y in place of Ho, and only the DFT relaxation tells the two apart. There Ho is trivalent, with its 4f electrons held in the core, so their levels are left out of the gap. Our DFT code has no PAW file of Eu, Gd or Yb with 4f in the core, so VASP calculated these cells. The undoped ones are our DFT code's.", "check_against_measurements": "This method missed its check: for six elements, differences between mean shifts were 0.32 V off, where 0.25 was allowed and predicting no change gives 0.44. That supports a large change's direction, and not its size. The other quantities are unchecked. Measured with Gd alone, in other stacks: about −0.35 V from a cap of unknown dose, though +0.11 V without the gate's silicon overlayer (Caraveo-Frescas et al., Applied Physics Letters, 2012). No measured shift was compared for Ho.", "limits": "There is no silicon channel, gate metal or fixed charge, and the layer was put at the interface by hand. The potentials have no explicit long-range electrostatics. PET-MAD's energies favour large dipoles more than r²SCAN's do, so it probably exaggerates differences between layers. The slab's free faces can set its gap. The melt's height is fixed by an assumed volume for each oxide, which the added thickness mostly repeats.", "note": "This is one small glass. Its step scatters from glass to glass by 0.6 to 1.2 V, depending on the layer, so only the mean of many is a prediction. A state's shares are of its weight inside VASP's PAW spheres, and another division would give other shares.", "caution": "Some of these results are doubtful; see the notes after them.", "zero_of_the_shifts": "The blank only adds HfO₂ to HfO₂, which should shift nothing, yet its vacuum step lies 0.26 ± 0.05 V from that of the stack with no layer, for an unknown cause. So the zero of these shifts is unsure by about that much, and those from the blank were mostly more negative than the measured ones. This layer's mean shift is negative from the blank and positive from the stack with no layer, so the calculation doesn't show which way it moves a threshold.", "threshold_shift_of_all_cells_V": {"mean": -0.245, "standard_error": 0.076, "cells": 127, "mean_from_the_stack_with_no_layer": 0.015}, "r2SCAN": {"vacuum_step_hafnia_less_silica_eV": -1.466, "slab_gap_eV": 4.471, "highest_filled_state_shares": {"Si": 0.0, "O": 0.95, "Hf": 0.05, "Gd": 0.0, "Ho": 0.0}, "lowest_empty_state_shares": {"Si": 0.02, "O": 0.25, "Hf": 0.4, "Gd": 0.15, "Ho": 0.18}, "threshold_shift_V": -0.077, "largest_force_left_eV_per_angstrom": 0.074, "dopants": {"Gd": {"effective_coordination_number": 4.06, "oxygen_bond_angstrom": 2.21, "share_of_its_oxygens_on_Si": 0.5, "share_of_its_oxygens_on_Hf": 0.38}, "Ho": {"effective_coordination_number": 5.84, "oxygen_bond_angstrom": 2.293, "share_of_its_oxygens_on_Si": 0.46, "share_of_its_oxygens_on_Hf": 0.61}}, "Si_O_Si_bridges": 40, "oxygens_on_one_Si": 16, "O_O_bonds": 0}, "structure_from_the_learned_potentials": {"cell_angstrom": [10.5, 10.5, 29.0], "elements": "Si O Si Si Si O O O O Si O O Si O O O O O Si O O Si O O Si Si O Si O Si O O O O Si O O Si O Si O O O Si Si O Si Si Si O Si O O O Si O O O O O O O O Si O O O O O Si O O Hf O Hf O O O O O O Hf O O O Hf Hf O Hf O O Hf Hf Hf O O Hf O Hf O O Hf Hf Hf O Hf O O O Hf O O Hf Hf Hf O O O O O O Hf O O Hf O O O O O O O O O O Hf O O Hf Hf O O O O Gd O O Gd Ho O O O O Ho Ho Ho O O O Ho O O O Ho", "tags": "00001001110001000001110011011001110110111000011011000011100110111100100022121212221221212222211121112112212222112212212112211122222111111211111111111111111111111111", "positions_angstrom": [[8.664, 9.329, 6.174], [10.185, 8.838, 6.113], [7.684, 6.596, 6.027], [7.259, 2.282, 8.453], [7.696, 7.1, 15.258], [2.057, 10.131, 6.095], [5.978, 1.662, 7.659], [2.39, 5.392, 11.724], [4.053, 3.613, 12.947], [2.794, 2.381, 8.972], [9.453, 3.037, 5.18], [3.985, 9.291, 7.57], [4.941, 5.082, 6.2], [7.973, 7.894, 9.99], [10.035, 4.465, 7.429], [1.264, 8.725, 8.158], [8.048, 9.364, 7.694], [1.68, 3.224, 8.226], [7.469, 8.053, 8.493], [3.84, 0.328, 11.867], [3.315, 7.707, 9.559], [2.32, 0.602, 11.251], [6.226, 5.941, 5.684], [8.746, 0.332, 5.563], [5.206, 4.346, 9.157], [3.995, 5.02, 12.035], [8.416, 2.32, 7.337], [7.945, 0.956, 11.35], [4.184, 3.11, 9.135], [5.539, 1.998, 6.113], [4.389, 0.881, 5.843], [8.159, 8.356, 16.193], [7.579, 7.552, 13.695], [7.788, 1.47, 9.783], [3.386, 0.126, 6.884], [2.268, 1.969, 10.44], [0.562, 4.95, 9.881], [2.026, 5.938, 6.047], [8.785, 10.116, 11.594], [5.177, 10.006, 11.3], [6.718, 3.736, 9.019], [6.88, 1.986, 5.19], [7.811, 8.13, 5.426], [4.512, 8.522, 8.871], [0.859, 4.606, 8.343], [8.266, 2.074, 12.478], [1.701, 0.286, 13.95], [1.22, 8.806, 6.537], [0.916, 5.894, 11.171], [4.862, 5.008, 10.611], [9.922, 4.499, 5.8], [8.8, 5.603, 5.405], [1.813, 5.718, 7.648], [5.887, 7.891, 8.352], [2.148, 8.225, 15.067], [2.262, 9.258, 16.35], [6.292, 0.628, 11.738], [4.932, 5.23, 7.803], [3.539, 5.602, 5.582], [0.912, 7.454, 10.533], [0.363, 0.521, 14.851], [0.9, 5.006, 5.284], [4.971, 9.824, 9.75], [1.828, 8.407, 9.619], [8.504, 5.786, 15.814], [5.488, 8.605, 11.958], [4.967, 3.49, 5.889], [1.839, 7.519, 5.794], [1.916, 9.818, 10.402], [8.409, 1.913, 5.766], [7.998, 6.759, 7.641], [3.024, 1.074, 8.128], [6.227, 5.399, 22.294], [7.339, 3.649, 22.004], [7.269, 8.933, 18.09], [10.06, 0.146, 21.806], [0.858, 1.888, 20.139], [7.669, 1.9, 23.818], [0.217, 7.521, 17.897], [4.86, 1.896, 23.77], [10.059, 3.642, 21.802], [3.563, 0.146, 23.393], [5.844, 1.682, 15.666], [2.091, 0.145, 22.001], [7.34, 0.151, 22.004], [4.86, 7.278, 19.656], [0.975, 1.896, 22.283], [5.852, 5.48, 20.221], [0.977, 8.896, 22.286], [2.418, 8.897, 23.816], [2.418, 1.899, 23.809], [8.815, 3.646, 23.391], [0.977, 5.395, 22.284], [10.162, 3.616, 19.586], [8.738, 9.071, 19.52], [1.29, 0.866, 12.479], [6.228, 8.9, 22.292], [5.353, 5.169, 17.757], [9.778, 7.186, 19.617], [7.766, 6.938, 18.618], [4.811, 0.149, 21.81], [4.207, 6.414, 16.757], [2.12, 2.016, 18.338], [8.814, 0.148, 23.393], [7.671, 5.397, 23.82], [4.894, 0.015, 19.739], [10.112, 1.897, 23.762], [4.861, 5.398, 23.769], [2.089, 7.146, 22.002], [6.224, 1.899, 22.293], [8.519, 2.577, 15.854], [5.847, 1.815, 20.185], [3.563, 7.145, 23.394], [3.561, 3.646, 23.393], [9.84, 0.296, 19.612], [10.058, 7.145, 21.802], [4.861, 8.896, 23.766], [6.188, 8.915, 20.071], [2.418, 5.396, 23.815], [0.843, 3.523, 17.949], [8.537, 0.031, 17.424], [8.817, 7.146, 23.394], [7.671, 8.902, 23.819], [8.887, 2.005, 19.288], [5.274, 3.657, 19.545], [5.162, 9.788, 14.447], [4.81, 7.147, 21.809], [10.113, 5.394, 23.759], [4.81, 3.646, 21.81], [2.09, 3.648, 21.997], [10.113, 8.892, 23.762], [9.213, 4.896, 18.313], [0.629, 8.8, 20.209], [0.41, 5.483, 20.18], [3.683, 8.847, 20.123], [5.346, 7.852, 13.787], [3.469, 3.134, 19.221], [7.339, 7.15, 22.009], [7.35, 1.713, 17.113], [7.439, 5.265, 17.547], [3.24, 6.824, 18.477], [0.787, 7.406, 15.282], [0.672, 0.152, 18.111], [5.996, 0.144, 17.942], [9.669, 2.386, 14.145], [3.353, 0.289, 18.496], [4.631, 6.187, 12.936], [2.706, 3.47, 14.904], [2.103, 8.799, 18.655], [3.046, 1.122, 14.348], [6.104, 6.723, 15.55], [6.862, 3.353, 18.168], [0.627, 3.85, 14.817], [5.208, 1.455, 13.58], [8.957, 7.943, 11.783], [10.242, 9.419, 16.443], [2.007, 9.198, 13.756], [5.359, 8.042, 17.755], [10.2, 6.08, 12.179], [4.221, 0.234, 16.348], [3.611, 7.518, 15.019], [2.709, 5.221, 16.181], [3.015, 2.132, 16.6], [0.412, 5.391, 16.496]]}, "structure_after_r2SCAN": {"cell_angstrom": [10.5, 10.5, 29.0], "elements": "Si O Si Si Si O O O O Si O O Si O O O O O Si O O Si O O Si Si O Si O Si O O O O Si O O Si O Si O O O Si Si O Si Si Si O Si O O O Si O O O O O O O O Si O O O O O Si O O Hf O Hf O O O O O O Hf O O O Hf Hf O Hf O O Hf Hf Hf O O Hf O Hf O O Hf Hf Hf O Hf O O O Hf O O Hf Hf Hf O O O O O O Hf O O Hf O O O O O O O O O O Hf O O Hf Hf O O O O Gd O O Gd Ho O O O O Ho Ho Ho O O O Ho O O O Ho", "tags": "00001001110001000001110011011001110110111000011011000011100110111100100022121212221221212222211121112112212222112212212112211122222111111211111111111111111111111111", "positions_angstrom": [[8.664, 9.329, 6.174], [10.185, 8.838, 6.113], [7.684, 6.596, 6.027], [7.259, 2.282, 8.453], [7.608, 7.419, 15.228], [2.057, 10.131, 6.095], [5.978, 1.662, 7.659], [2.377, 5.462, 11.729], [4.086, 3.708, 12.883], [2.805, 2.394, 8.959], [9.453, 3.037, 5.18], [3.985, 9.291, 7.57], [4.941, 5.082, 6.2], [7.95, 7.908, 10.0], [10.035, 4.465, 7.429], [1.264, 8.725, 8.158], [8.048, 9.364, 7.694], [1.68, 3.224, 8.226], [7.469, 8.053, 8.493], [3.776, 0.43, 11.826], [3.307, 7.744, 9.586], [2.246, 0.664, 11.23], [6.226, 5.941, 5.684], [8.746, 0.332, 5.563], [5.212, 4.369, 9.163], [4.003, 5.13, 12.01], [8.416, 2.32, 7.337], [7.881, 0.991, 11.356], [4.188, 3.13, 9.169], [5.539, 1.998, 6.113], [4.389, 0.881, 5.843], [8.04, 8.708, 16.134], [7.477, 7.782, 13.649], [7.774, 1.467, 9.777], [3.386, 0.126, 6.884], [2.213, 2.014, 10.402], [0.568, 4.957, 9.883], [2.026, 5.938, 6.047], [8.708, 10.144, 11.629], [5.1, 10.091, 11.274], [6.718, 3.738, 9.022], [6.88, 1.986, 5.19], [7.811, 8.13, 5.426], [4.512, 8.522, 8.871], [0.859, 4.606, 8.343], [8.175, 2.142, 12.452], [1.639, 0.51, 13.924], [1.22, 8.806, 6.537], [0.891, 5.932, 11.16], [4.871, 5.101, 10.588], [9.922, 4.499, 5.8], [8.8, 5.603, 5.405], [1.813, 5.718, 7.648], [5.887, 7.891, 8.352], [2.051, 8.466, 15.043], [2.214, 9.522, 16.304], [6.226, 0.693, 11.723], [4.932, 5.23, 7.803], [3.539, 5.602, 5.582], [0.893, 7.475, 10.511], [0.302, 0.765, 14.826], [0.9, 5.006, 5.284], [4.965, 9.856, 9.722], [1.816, 8.44, 9.628], [8.431, 6.12, 15.776], [5.332, 8.683, 11.949], [4.967, 3.49, 5.889], [1.839, 7.519, 5.794], [1.853, 9.851, 10.417], [8.409, 1.913, 5.766], [7.998, 6.759, 7.641], [3.024, 1.074, 8.128], [6.068, 5.835, 22.204], [7.18, 4.085, 21.913], [7.17, 9.278, 18.07], [9.901, 0.583, 21.716], [0.712, 2.283, 20.049], [7.511, 2.336, 23.727], [0.08, 8.004, 17.856], [4.702, 2.332, 23.679], [9.9, 4.078, 21.711], [3.404, 0.582, 23.302], [5.759, 1.934, 15.593], [1.932, 0.582, 21.91], [7.182, 0.587, 21.914], [4.708, 7.704, 19.616], [0.817, 2.332, 22.192], [5.718, 5.898, 20.129], [0.818, 9.332, 22.195], [2.26, 9.333, 23.725], [2.259, 2.335, 23.718], [8.656, 4.082, 23.3], [0.818, 5.831, 22.194], [10.036, 4.006, 19.482], [8.584, 9.474, 19.534], [1.216, 1.012, 12.434], [6.069, 9.336, 22.202], [5.201, 5.471, 17.698], [9.669, 7.654, 19.572], [7.74, 7.293, 18.563], [4.652, 0.585, 21.719], [4.063, 6.732, 16.761], [1.994, 2.365, 18.25], [8.656, 0.585, 23.302], [7.513, 5.833, 23.729], [4.777, 0.442, 19.66], [9.954, 2.333, 23.672], [4.703, 5.834, 23.678], [1.93, 7.582, 21.911], [6.066, 2.336, 22.203], [8.432, 2.812, 15.791], [5.728, 2.228, 20.104], [3.405, 7.581, 23.303], [3.402, 4.082, 23.302], [9.715, 0.685, 19.511], [9.899, 7.581, 21.712], [4.702, 9.332, 23.675], [6.043, 9.325, 20.005], [2.259, 5.832, 23.724], [0.765, 3.906, 17.894], [8.455, 0.35, 17.429], [8.658, 7.583, 23.303], [7.512, 9.339, 23.729], [8.769, 2.387, 19.15], [5.144, 4.058, 19.451], [5.055, 9.975, 14.409], [4.651, 7.583, 21.719], [9.954, 5.83, 23.668], [4.651, 4.083, 21.72], [1.931, 4.084, 21.907], [9.954, 9.328, 23.671], [9.055, 5.114, 18.135], [0.503, 9.257, 20.134], [0.212, 5.901, 20.071], [3.555, 9.286, 20.047], [5.228, 8.033, 13.785], [3.367, 3.445, 19.138], [7.18, 7.586, 21.919], [7.26, 2.04, 17.092], [7.305, 5.634, 17.482], [3.112, 7.228, 18.44], [0.679, 7.669, 15.267], [0.574, 0.532, 18.023], [5.897, 0.485, 17.886], [9.606, 2.629, 14.076], [3.248, 0.665, 18.404], [4.593, 6.288, 12.965], [2.673, 3.8, 14.83], [1.988, 9.214, 18.588], [2.988, 1.344, 14.301], [6.033, 6.992, 15.571], [6.713, 3.704, 18.061], [0.555, 4.139, 14.79], [5.148, 1.635, 13.516], [8.894, 7.99, 11.796], [10.128, 9.733, 16.411], [1.927, 9.419, 13.723], [5.294, 8.34, 17.72], [10.164, 6.125, 12.161], [4.127, 0.56, 16.285], [3.498, 7.726, 14.963], [2.585, 5.529, 16.188], [2.891, 2.441, 16.517], [0.287, 5.636, 16.402]]}, "notes_on_the_results": {"known_limit": "Where our DFT code holds a lanthanide's 4f shell in the core, it uses pslibrary's PAW files with an added f projector. That projector was set by agreement with VASP, so a repeat in VASP isn't wholly independent. "}, "run_times": ["melt and quench of 2 cells with the learned potential PET-MAD, 64 runs (164 atoms): 2,476 to 5,236 s each on 4 vCPUs (AMD EPYC, Intel Xeon).", "r²SCAN relaxation in VASP, 128 runs (164 atoms): 1,748 to 6,874 s each on 16 vCPUs (AMD EPYC, Intel Xeon).", "HSE06 single point in VASP, 4 runs (164 atoms): 1,313 to 2,103 s each on 16 vCPUs (AMD EPYC, Intel Xeon)."]}